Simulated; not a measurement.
{"formula": "Ca3AlSb3", "space_group": "Pnma", "property": "surface energy and band edges", "of": {"face": "(0 0 1)", "termination": "Ca, with CaSb at 1.64 Å beneath it as cut"}, "method": {"name": "r²SCAN+rVV10 on a slab, with HSE06 for the band edges that are marked so", "program": "dft", "known_error": "In our tests on ten faces, ionisation energies were on average 0.4 eV off in HSE06 and 0.8 in r²SCAN, and up to 1.1 and 1.7 too low (MgO), and seven faces' affinities 0.3 and 0.4 eV off on average, and up to 0.9 and 1.2; the surface energy is untested."}, "notes": ["The cut isn't flat, but goes round some atoms.", "The cut breaks 13.9 Ca–Sb (3.22 to 3.39 Å) bonds per nm², for the two new faces together.", "The slab is bare and stoichiometric. A learned potential (PET-OMat) chose its cut and starting positions, from which r²SCAN+rVV10 relaxed it, with its middle held. A reconstruction may have been missed.", "The remaining notes are on the crystal's structure and ground state.", "Without spin–orbit coupling, a narrow gap in r²SCAN+rVV10 of a compound of Sb, Te, Hg or Tl can be too wide as well as too narrow.", "With spin–orbit coupling a gap in r²SCAN+rVV10 is usually too narrow, so it needn't be nearer the real one than the gap without."], "caution": "The crystal's structure or ground state is in some doubt; see the notes after the results.", "structure": {"cell": {"a": 12.851, "b": 4.486, "c": 14.225}, "sites": [["Ca", "4c", 0.0597, 0.25, 0.111], ["Ca", "4c", 0.2723, 0.25, 0.2797], ["Ca", "4c", 0.3492, 0.25, 0.9956], ["Al", "4c", 0.0667, 0.25, 0.7029], ["Sb", "4c", 0.0402, 0.25, 0.3509], ["Sb", "4c", 0.1128, 0.25, 0.8898], ["Sb", "4c", 0.2556, 0.25, 0.6194]], "relaxed_in": "r²SCAN+rVV10", "starting_structure": "a calculated one from the Materials Project", "slab": {"atoms": 56, "thickness_A": 28.5, "surface_cell": {"a": 4.49, "b": 12.85, "gamma": 90.0}}}, "values": {"surface_energy_J_per_m2": 0.66, "ionisation_energy_eV": 2.69, "electron_affinity_eV": 2.12, "ionisation_energy_hse06_eV": 2.76, "electron_affinity_hse06_eV": 2.0, "gap_at_face_eV": 0.57, "tensile_surface_stress_averaged_over_directions_N_per_m": -0.5, "outer_atoms_move_out_from_slab_middle_A": {"Ca": -0.42}}, "ground_state": {"method": "r²SCAN+rVV10", "program": "dft", "energy_above_hull_meV_per_atom": 0, "magnetic_order": "none"}, "notes_on_the_results": {"notes": ["The values leave out spin–orbit coupling, which takes the crystal's gap from 0.57 to 0.38 eV, and can move both band edges.", "The remaining notes are on the crystal's structure and ground state.", "The ground state's band edges weren't searched for again with spin–orbit coupling, so its gap with that may be too wide."]}, "run_times": {"this_property": ["The learned potential PET-OMat, first guess at the structure, which DFT may not use (28 atoms): 10 s on 4 vCPUs (AMD EPYC).", "The learned potential PET-OMat, screening and relaxations of candidate slabs, 3 runs (at most 128 atoms): from 35 s (1 face) to 7.0 min (13 faces) on 16 vCPUs, summing to 10 min.", "r²SCAN+rVV10 relaxation in a fixed cell, 6 runs (10 k-points, cell with vacuum): from 25 s (28 atoms, 5 steps) to 1.9 min (84 atoms, 4 steps) on 16 vCPUs (AMD EPYC), summing to 5.6 min.", "r²SCAN+rVV10 single point, 11 runs: from 14 s (28 atoms, 8 k-points, cell with vacuum) to 1.7 min (84 atoms, 14 k-points, cell with vacuum) on 16 vCPUs (AMD EPYC), summing to 6.4 min.", "r²SCAN+rVV10 single point (28 atoms, 8 k-points, cell with vacuum): 46 s on 4 vCPUs (AMD EPYC).", "r²SCAN+rVV10 single point with band energies, 4 runs: from 13 s (28 atoms, 24 k-points, bands at 1 k-point) to 3.9 min (84 atoms, 14 k-points, bands at 15 k-points, cell with vacuum) on 16 vCPUs (AMD EPYC), summing to 8.3 min.", "HSE06 single point with band energies (28 atoms, 10 k-points, bands at 1 k-point): 31 s on 32 vCPUs (AMD EPYC).", "HSE06 single point, 3 runs (cell with vacuum): from 83 s (28 atoms, 8 k-points) to 2.7 min (56 atoms, 4 k-points) on 16 vCPUs (AMD EPYC), summing to 6.1 min.", "Together these used 10 vCPU-hours.", "These runs were for 3 cuts of its faces together."]}}